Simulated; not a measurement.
{"formula": "AuGaI3Br", "space_group": "P1", "property": "one free layer's structure and bands, and the energy to peel it off the crystal", "method": {"name": "r²SCAN+rVV10", "program": "dft", "known_error": "In our tests its exfoliation energies lay within the wide scatter of measurements for three crystals and 35% under the one measurement for a fourth, the gaps of 11 monolayers were on average a fifth narrower than tunnelling spectra give on a substrate (which itself narrows them), and the ionisation energies of three dichalcogenides were within 0.15 eV of the usual values on a substrate, so that with the narrow gaps their affinities came out 0.4 to 0.6 eV too large, while wide-gap BN's ionisation energy was 1.5 eV too small."}, "notes": ["A layer's two faces differ, and the crystal's layers all point one way, so the free layer's energy includes that of the field across it, which the crystal lacks.", "Here k is in the reciprocal vectors of the layer's cell.", "The layer is polar, so its ionisation energies and affinities are for its lower face and then its upper one, by the heights in its structure.", "The layer's values leave out spin–orbit coupling, which can narrow a gap by several tenths of an eV, and move its edges, where they have Au or I states.", "The layer was relaxed with about 14 Å of vacuum between its images, keeping its symmetry, and wasn't tested for distortions or unstable vibrations. Its cell is converged to about 0.3% by its stress, with any steps made between relaxations in fixed cells.", "The space group and the ground state are the bulk crystal's, as are the sizes of the errors in the later notes, though their warnings about the method hold for the layer too.", "The remaining notes are on the crystal's structure and ground state.", "In our tests on compounds of Rh, Ir, Pd, Pt or Au with oxygen or a halogen, the gap in r²SCAN+rVV10 was typically 30 to 50% narrower than HSE06's, which may itself be too wide."], "caution": "Some of these results are doubtful; see the notes after them.", "structure": {"free_layer": {"layer_group_in_its_standard_setting": "p1", "cell": {"a": 6.697, "b": 7.185, "gamma": 116.95}, "columns": ["element", "x", "y", "height_Å"], "atoms": [["Au", 0.9815, 0.8835, 0.601], ["Ga", 0.373, 0.6497, -0.259], ["I", 0.3454, 0.9965, -0.752], ["I", 0.9896, 0.3611, 0.236], ["I", 0.6138, 0.7255, 1.958], ["Br", 0.5735, 0.5989, -1.958]], "relaxed_in": "r²SCAN+rVV10"}, "bulk_crystal": {"cell": {"a": 5.962, "b": 6.471, "c": 7.132, "alpha": 114.3, "beta": 112.38, "gamma": 93.96}, "sites": [["Au", "1a", 0, 0, 0], ["Ga", "1a", 0.8399, 0.3376, 0.6589], ["I", "1a", 0.2497, 0.6884, 0.9258], ["I", "1a", 0.7151, 0.2768, 0.9521], ["I", "1a", 0.9552, 0.9816, 0.435], ["Br", "1a", 0.5184, 0.4459, 0.4433]], "relaxed_in": "r²SCAN+rVV10", "starting_structure": "a calculated one from the Open Quantum Materials Database"}}, "values": {"exfoliation_energy_meV_per_Å2": 12.9, "exfoliation_energy_meV_per_atom": 91, "layer_band_gap_eV": 2.69, "layer_gap_is_direct": true, "layer_valence_top_at": "k = (0, 0.5)", "layer_conduction_bottom_at": "k = (0, 0.5)", "layer_ionisation_energy_eV": [6.41, 5.81], "layer_electron_affinity_eV": [3.72, 3.12], "layer_step_in_vacuum_level_eV": 0.6, "layer_magnetic_order": "none", "layer_thickness_between_outermost_nuclei_Å": 3.92, "layer_strain_when_freed_percent": {"least": -2.0, "greatest": 4.0}, "layer_spacing_in_the_crystal_Å": 5.31, "shortest_contact_between_layers_Å": 3.42}, "ground_state": {"method": "r²SCAN+rVV10", "program": "dft", "energy_above_hull_meV_per_atom": 36, "magnetic_order": "none"}, "notes_on_the_results": {"notes": ["Where the edges lie is less sure than the gap, since other valleys may come close.", "The layer's gap in HSE06 isn't given, since that is set up only for a layer with a gap of its own whose two faces' vacuum levels differ by under 0.5 eV.", "In the DFT code's r²SCAN+rVV10, with no dipole correction, the layer's gap is 2.60 eV with spin–orbit coupling and 2.68 eV without. Without the dipole correction, the field of the layer's images can move both these results, so neither can be set against the 2.69 eV that it has with that correction.", "The gap with spin–orbit coupling isn't given as a value, since its run lacks a dipole correction.", "The shortest contact between the crystal's layers is Au–Br, which may be partly a chemical bond, unlike those in the van der Waals crystals of our tests.", "The remaining notes are on the crystal's structure and ground state.", "The crystal's relaxation moved far from the starting structure."]}, "run_times": {"this_property": ["r²SCAN+rVV10 single point, 10 runs (6 atoms): from 16 s (9 k-points, cell with vacuum) to 50 s (16 k-points, cell with vacuum) on 4 vCPUs (Intel Xeon), summing to 4.8 min.", "r²SCAN+rVV10 relaxation in a fixed cell, 6 runs (6 atoms, 16 k-points, cell with vacuum): from 8 s (5 steps) to 32 s (7 steps) on 16 vCPUs, summing to 1.8 min.", "r²SCAN+rVV10 single point with band energies, 4 runs (6 atoms, 16 k-points, cell with vacuum): from 11 s (bands at 34 k-points) to 19 s (bands at 54 k-points) on 16 vCPUs, summing to 59 s.", "r²SCAN+rVV10+SOC single point with band energies (6 atoms, 9 k-points, bands at 12 k-points, cell with vacuum): 13 s on 16 vCPUs (AMD EPYC).", "Together these used 66 vCPU-minutes."]}}